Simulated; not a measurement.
{"formula": "SrCa2Ag3", "space_group": "P4/mmm", "property": "orbital make-up of the electronic states", "method": {"name": "r²SCAN, with Löwdin's projections of the states", "program": "our DFT code", "known_error": "In our tests on 61 crystals, our DFT code and VASP agreed within 0.05 eV on a centre and 1 point on a share nine times in ten, but another choice of orbitals often changes a share by 10 to 60% of itself, and typically moves a centre by 0.1 eV, or by 0.3 for an early metal's d and 0.7 for a metal's p."}, "notes": ["Our DFT code projects the states on free atoms' orbitals, made orthogonal by Löwdin's method, and our own script averages over energy, so counts and shares are approximate.", "A shell's centre is the mean energy of the middle 80% of its filled states, over all its element's atoms, and its marks are the means around their 10% and 90% points. Its count includes its share of the bonds, so a formally empty shell has one too.", "Energies are from the Fermi level, and states are counted down to −12 eV. A shell may have gaps between its marks, so its centre is a mean and needn't be a level. Weight in a distant band can pull a mark far out, and the centre too.", "Densities of states are of both spins, and are converged to about 5%, except beside narrow peaks and in dips. Those at the Fermi level are averaged over about 0.1 eV, so beside a steep edge they take in its tail.", "The rest of the states lies in shells that aren't named, such as most elements' outer s, or in no orbital, as between the atoms. Most metals' empty p shells aren't projected on, so their neighbours' counts and shares take in part of that weight.", "The empty d shells of Sr and Ca are projected on for the shares, and not for the counts.", "The d shells of Sr and Ca are wide enough to take in part of the neighbours' states, so their weight at the Fermi level can be too high."], "structure": {"cell": {"a": 3.77, "c": 11.182}, "sites": [["Sr", "1a", 0, 0, 0], ["Ca", "2g", 0, 0, 0.3395], ["Ag", "1d", 0.5, 0.5, 0.5], ["Ag", "2h", 0.5, 0.5, 0.1876]], "relaxed_in": "r²SCAN", "starting_structure": "a calculated one from the Alexandria database"}, "values": {"filled_shells": {"Ag 4d": {"electrons_per_atom": 9.9, "centre_eV": -5.02, "lower_mark_eV": -5.3, "upper_mark_eV": -4.7}}, "states_at_the_fermi_level_per_eV_per_atom": 0.78, "mean_states_per_eV_per_atom_in_ranges_from_the_fermi_level": {"−1.5 to 0 eV": 0.34, "−0.3 to 0 eV": 0.65, "0 to 0.3 eV": 0.8, "0 to 1.5 eV": 0.63}, "shares_at_the_fermi_level_percent": {"Ca 3d": 36, "Sr 4d": 23, "Ag 4d": 2, "the rest": 39}, "states_at_the_fermi_level_per_eV_per_atom_of_its_element": {"Sr 4d": 1.1, "Ca 3d": 0.84, "Ag 4d": 0.031}}, "ground_state": {"method": "r²SCAN", "program": "our DFT code", "energy_above_hull_meV_per_atom": 43, "magnetic_order": "none"}, "notes_on_the_results": {"notes": ["Within 1.5 eV of the Fermi level the density of states, per eV and atom and averaged over about 0.1 eV, is highest (0.82) at +0.15 eV. Within 1.5 eV of the Fermi level it is lowest (0.21) at −1.20 eV."]}, "run_times": {"this_property": ["Our DFT code, r²SCAN single point with density of states, 2 runs (6 atoms, 400 k-points, 1,734-point k-mesh for the density of states): 43 to 45 s each on 4 vCPUs (AMD EPYC).", "Of these, the runs added for the analysis of the shells (methods run: r²SCAN) used 2.9 vCPU-minutes.", "Of these, the runs added for the analysis of the Fermi level (methods run: r²SCAN) used 3.0 vCPU-minutes.", "A calculation may also rest on runs that weren't added for it."]}}